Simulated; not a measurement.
{"formula": "Sr2Co2O5", "space_group": "Ima2", "property": "formation and cohesive energy", "units": {"formation energy": "eV per atom", "cohesive energy": "eV per atom"}, "notes": ["The measured volume is a single paper's, mostly at room temperature, and other papers' can differ from it by 1 or 2%.", "These energies are for 0 K, without zero-point motion, and without spin–orbit coupling unless their method names it.", "The starting structure is a measured one from the Crystallography Open Database, with 18 atoms in the primitive cell.", "The ground states with a U are in r²SCAN+U (U = 2.3 eV on Co) and PBE+U (U = 3.32 eV on Co).", "Each ground state has the lowest of a few collinear magnetic orders, which needn't be the real crystal's.", "A method without structure_from relaxed the crystal itself. Its time sums all of its runs on this crystal, with any search of magnetic orders. A method with structure_from starts from that ground state, whose runs its time leaves out, and so does one with relaxed_again_from, which then relaxes the crystal by its own method. Runs on elements and free atoms, which many crystals share, are mostly left out too. Machines differ, so like runs' times can differ severalfold. K-points are counted before symmetry."], "notes_on_several_methods": [{"methods": ["LDA", "BLYP", "PBE", "PBEsol", "revPBE", "RPBE", "BEEF-vdW", "optB86b-vdW", "optB88-vdW", "PBE+D3", "rev-vdW-DF2", "revPBE+D3", "rVV10", "vdW-DF-cx", "vdW-DF2", "vdW-DF3-opt2", "MS2", "revTPSS"], "note": "The ground state's runs didn't search the filling of the open d or f shell, so a state of lower energy, perhaps with a gap, may have been missed."}], "calculated": {"the local density approximation": [{"method": "LDA", "program": "our DFT code", "notes": ["Its PAW files were made for PBE, and in tests two programs' LDA formation energies typically differed by 0.01 eV per atom, and by 0.02 in oxides."], "values": {"formation energy": -2.106}, "volume_above_measured_percent": -9.9, "magnetic_order": "ferrimagnetic", "vCPU_hours": 21, "longest_run": "Our DFT code, LDA relaxation (36 atoms, 100 k-points, spin-polarised, 10 steps): 57 min on 16 vCPUs (AMD EPYC)"}], "GGAs": [{"method": "BLYP", "program": "our DFT code", "values": {"formation energy": -1.942}, "volume_above_measured_percent": 3.6, "magnetic_order": "ferrimagnetic", "vCPU_hours": 2.8, "longest_run": "Our DFT code, BLYP single point (36 atoms, 36 k-points, spin-polarised, light settings): 1.8 min on 4 vCPUs (Intel Xeon)"}, {"method": "PBE", "program": "our DFT code", "values": {"formation energy": -1.8}, "volume_above_measured_percent": -0.3, "magnetic_order": "ferrimagnetic", "vCPU_hours": 2.5, "longest_run": "Our DFT code, PBE relaxation (18 atoms, 400 k-points, spin-polarised, 5 steps): 2.0 min on 16 vCPUs (AMD EPYC)"}, {"method": "PBEsol", "program": "our DFT code", "values": {"formation energy": -1.863}, "volume_above_measured_percent": -5.8, "magnetic_order": "ferrimagnetic, undecided", "vCPU_hours": 5.1, "longest_run": "Our DFT code, PBEsol relaxation (36 atoms, 90 k-points, spin-polarised, 8 steps): 3.0 min on 16 vCPUs (Intel Xeon)"}, {"method": "revPBE", "program": "our DFT code", "values": {"formation energy": -1.666}, "volume_above_measured_percent": 2.6, "magnetic_order": "ferrimagnetic", "vCPU_hours": 1.9, "longest_run": "Our DFT code, revPBE single point (36 atoms, 36 k-points, spin-polarised, light settings): 99 s on 4 vCPUs (Intel Xeon)", "notes_on_the_results": {"notes": ["Its formation energy is from fcc Sr (space group Fm-3m, ferromagnetic in revPBE, unlike the real metal), ferromagnetic hcp Co (space group P6_3/mmc) and O₂ molecules."]}}, {"method": "RPBE", "program": "our DFT code", "values": {"formation energy": -1.657}, "volume_above_measured_percent": 3.7, "magnetic_order": "ferrimagnetic", "vCPU_hours": 2.3, "longest_run": "Our DFT code, RPBE single point (36 atoms, 36 k-points, spin-polarised, light settings): 2.2 min on 4 vCPUs (Intel Xeon)", "notes_on_the_results": {"notes": ["Its formation energy is from fcc Sr (space group Fm-3m, ferromagnetic in RPBE, unlike the real metal), ferromagnetic hcp Co (space group P6_3/mmc) and O₂ molecules."]}}], "GGAs with dispersion forces": [{"method": "BEEF-vdW", "program": "VASP 6.6.1", "values": {"formation energy": -1.867}, "volume_above_measured_percent": 1.7, "magnetic_order": "ferrimagnetic"}, {"method": "optB86b-vdW", "program": "VASP 6.6.1", "values": {"formation energy": -1.993}, "volume_above_measured_percent": -3.4, "magnetic_order": "ferrimagnetic"}, {"method": "optB88-vdW", "program": "VASP 6.6.1", "values": {"formation energy": -2.083}, "volume_above_measured_percent": -2.2, "magnetic_order": "ferrimagnetic"}, {"method": "PBE+D3", "program": "our DFT code", "values": {"formation energy": -1.867}, "volume_above_measured_percent": -3.0, "magnetic_order": "ferrimagnetic", "vCPU_hours": 2.0, "longest_run": "Our DFT code, PBE+D3 single point with band energies (18 atoms, 392 k-points, bands at 184 k-points, spin-polarised): 73 s on 16 vCPUs (Intel Xeon)"}, {"method": "rev-vdW-DF2", "program": "VASP 6.6.1", "values": {"formation energy": -1.979}, "volume_above_measured_percent": -3.1, "magnetic_order": "ferrimagnetic"}, {"method": "revPBE+D3", "program": "our DFT code", "values": {"formation energy": -1.788}, "volume_above_measured_percent": -2.3, "magnetic_order": "ferrimagnetic", "vCPU_hours": 2.1, "longest_run": "Our DFT code, revPBE+D3 single point (36 atoms, 36 k-points, spin-polarised, light settings): 2.1 min on 4 vCPUs (Intel Xeon)"}, {"method": "rVV10", "program": "VASP 6.6.1", "values": {"formation energy": -2.016}, "volume_above_measured_percent": 0.0, "magnetic_order": "ferrimagnetic"}, {"method": "vdW-DF-cx", "program": "VASP 6.6.1", "values": {"formation energy": -1.934}, "volume_above_measured_percent": -4.6, "magnetic_order": "ferrimagnetic"}, {"method": "vdW-DF2", "program": "VASP 6.6.1", "values": {"formation energy": -2.161}, "volume_above_measured_percent": 5.0, "magnetic_order": "ferrimagnetic"}, {"method": "vdW-DF3-opt2", "program": "VASP 6.6.1", "values": {"formation energy": -2.012}, "volume_above_measured_percent": -3.8, "magnetic_order": "ferrimagnetic"}], "meta-GGAs": [{"method": "LAK", "program": "VASP 6.6.1", "values": {"formation energy": -2.194}, "volume_above_measured_percent": 3.1, "magnetic_order": "antiferromagnetic"}, {"method": "MS2", "program": "VASP 6.6.1", "notes": ["In our tests on magnetic metals, MS2's runs in VASP on one structure settled in states up to 0.17 eV per atom apart."], "values": {"formation energy": -1.94}, "volume_above_measured_percent": -2.9, "magnetic_order": "ferrimagnetic", "notes_on_the_results": {"notes": ["Its formation energy is from fcc Sr (space group Fm-3m), ferromagnetic fcc Co (space group Fm-3m, not its usual form) and O₂ molecules."]}}, {"method": "r²SCAN", "program": "our DFT code", "values": {"formation energy": -2.104, "cohesive energy": 5.13}, "volume_above_measured_percent": -0.4, "magnetic_order": "antiferromagnetic", "vCPU_hours": 5.7, "longest_run": "Our DFT code, r²SCAN single point (18 atoms, 120 k-points, spin-polarised, light settings): 2.0 min on 16 vCPUs (AMD EPYC)", "notes_on_the_results": {"notes": ["Its formation energy is from fcc Sr (space group Fm-3m, ferromagnetic in r²SCAN, unlike the real metal; the moments lower it by about 8 meV per atom), ferromagnetic fcc Co (space group Fm-3m, lower in r²SCAN than its usual form) and O₂ molecules."]}}, {"method": "r²SCAN", "program": "VASP 6.6.1", "values": {"formation energy": -2.114, "cohesive energy": 5.11}, "volume_above_measured_percent": -0.4, "magnetic_order": "antiferromagnetic", "notes_on_the_results": {"notes": ["Its formation energy is from fcc Sr (space group Fm-3m, ferromagnetic in r²SCAN, unlike the real metal; the moments lower it by about 8 meV per atom), ferromagnetic fcc Co (space group Fm-3m, lower in r²SCAN than its usual form) and O₂ molecules."]}}, {"method": "r²SCAN+D3", "program": "our DFT code", "values": {"formation energy": -2.137}, "volume_above_measured_percent": -1.5, "magnetic_order": "antiferromagnetic", "vCPU_hours": 5.5, "longest_run": "Our DFT code, r²SCAN+D3 single point with band energies (18 atoms, 200 k-points, bands at 276 k-points, spin-polarised): 2.3 min on 16 vCPUs (Intel Xeon)", "notes_on_the_results": {"notes": ["Its formation energy is from fcc Sr (space group Fm-3m, ferromagnetic in r²SCAN+D3, unlike the real metal; the moments lower it by about 8 meV per atom), ferromagnetic fcc Co (space group Fm-3m; r²SCAN+D3 puts this form 24 meV per atom lower than hcp Co) and O₂ molecules."]}}, {"method": "r²SCAN+D4", "program": "our DFT code", "values": {"formation energy": -2.132}, "volume_above_measured_percent": -1.2, "magnetic_order": "antiferromagnetic", "vCPU_hours": 5.7, "longest_run": "Our DFT code, r²SCAN+D4 single point with band energies (18 atoms, 200 k-points, bands at 92 k-points, spin-polarised): 2.0 min on 16 vCPUs (Intel Xeon)", "notes_on_the_results": {"notes": ["Its formation energy is from fcc Sr (space group Fm-3m, ferromagnetic in r²SCAN+D4, unlike the real metal; the moments lower it by about 8 meV per atom), ferromagnetic fcc Co (space group Fm-3m; r²SCAN+D4 puts this form 26 meV per atom lower than hcp Co) and O₂ molecules."]}}, {"method": "r²SCAN+rVV10", "program": "our DFT code", "values": {"formation energy": -2.153, "cohesive energy": 5.28}, "volume_above_measured_percent": -1.7, "magnetic_order": "antiferromagnetic", "vCPU_hours": 5.7, "longest_run": "Our DFT code, r²SCAN+rVV10 single point (36 atoms, 100 k-points, spin-polarised): 94 s on 16 vCPUs (AMD EPYC)", "notes_on_the_results": {"notes": ["Its formation energy is from fcc Sr (space group Fm-3m, ferromagnetic in r²SCAN+rVV10, unlike the real metal; the moments lower it by about 8 meV per atom), ferromagnetic fcc Co (space group Fm-3m, lower in r²SCAN+rVV10 than its usual form) and O₂ molecules."]}}], "functionals with a Hubbard U": [], "hybrid functionals": [{"method": "B3LYP", "program": "our DFT code", "values": {"formation energy": -2.179}, "volume_above_measured_percent": 3.7, "magnetic_order": "antiferromagnetic", "vCPU_hours": 32, "longest_run": "Our DFT code, B3LYP relaxation (18 atoms, 32 k-points, spin-polarised, 8 steps): 50 min on 16 vCPUs (Intel Xeon)"}, {"method": "HSE06", "program": "our DFT code", "values": {"formation energy": -2.056}, "volume_above_measured_percent": -0.2, "magnetic_order": "antiferromagnetic", "vCPU_hours": 18, "longest_run": "Our DFT code, HSE06 relaxation (18 atoms, 32 k-points, spin-polarised, 8 steps): 22 min on 16 vCPUs (AMD EPYC)", "notes_on_the_results": {"notes": ["Its formation energy is from fcc Sr (space group Fm-3m, ferromagnetic in the lowest state that our search found in HSE06, unlike the real metal; the moments lower it by about 5 meV per atom), ferromagnetic fcc Co (space group Fm-3m; HSE06 puts this form 146 meV per atom lower than hcp Co) and O₂ molecules."]}}, {"method": "HSE06+D3", "program": "our DFT code", "values": {"formation energy": -2.134}, "volume_above_measured_percent": -3.1, "magnetic_order": "antiferromagnetic", "vCPU_hours": 26, "longest_run": "Our DFT code, HSE06+D3 relaxation (18 atoms, 32 k-points, spin-polarised, 6 steps): 45 min on 16 vCPUs (AMD EPYC)", "notes_on_the_results": {"notes": ["Its formation energy is from fcc Sr (space group Fm-3m, ferromagnetic in the lowest state that our search found in HSE06+D3, unlike the real metal; the moments lower it by about 5 meV per atom), ferromagnetic fcc Co (space group Fm-3m; HSE06+D3 puts this form 180 meV per atom lower than hcp Co) and O₂ molecules."]}}, {"method": "HSEsol", "program": "our DFT code", "values": {"formation energy": -2.118}, "volume_above_measured_percent": -3.6, "magnetic_order": "antiferromagnetic", "vCPU_hours": 45, "longest_run": "Our DFT code, HSEsol relaxation (18 atoms, 32 k-points, spin-polarised, 12 steps): 81 min on 16 vCPUs (Intel Xeon)", "notes_on_the_results": {"notes": ["Its formation energy is from fcc Sr (space group Fm-3m, ferromagnetic in the lowest state that our search found in HSEsol, unlike the real metal), ferromagnetic fcc Co (space group Fm-3m; HSEsol puts this form 172 meV per atom lower than hcp Co) and O₂ molecules."]}}, {"method": "PBE0", "program": "our DFT code", "values": {"formation energy": -2.076}, "volume_above_measured_percent": -0.3, "magnetic_order": "antiferromagnetic", "vCPU_hours": 21, "longest_run": "Our DFT code, PBE0 relaxation (18 atoms, 32 k-points, spin-polarised, 6 steps): 19 min on 16 vCPUs (AMD EPYC)"}, {"method": "r²SCAN0", "program": "our DFT code", "values": {"formation energy": -2.296}, "volume_above_measured_percent": -2.0, "magnetic_order": "antiferromagnetic", "vCPU_hours": 26, "longest_run": "Our DFT code, r²SCAN0 relaxation (18 atoms, 32 k-points, spin-polarised, 7 steps): 28 min on 16 vCPUs (AMD EPYC)", "notes_on_the_results": {"notes": ["Its formation energy is from fcc Sr (space group Fm-3m, ferromagnetic in the lowest state that our search found in r²SCAN0, unlike the real metal), hcp Co (space group P6_3/mmc, antiferromagnetic in the lowest state that our search found in r²SCAN0, unlike the real metal) and O₂ molecules."]}}, {"method": "r²SCANh", "program": "our DFT code", "values": {"formation energy": -2.18}, "volume_above_measured_percent": -1.0, "magnetic_order": "antiferromagnetic", "vCPU_hours": 18, "longest_run": "Our DFT code, r²SCANh relaxation (18 atoms, 32 k-points, spin-polarised, 5 steps): 12 min on 16 vCPUs (AMD EPYC)", "notes_on_the_results": {"notes": ["Its formation energy is from fcc Sr (space group Fm-3m, ferromagnetic in the lowest state that our search found in r²SCANh, unlike the real metal; the moments lower it by about 15 meV per atom), ferromagnetic fcc Co (space group Fm-3m; r²SCANh puts this form 136 meV per atom lower than hcp Co) and O₂ molecules."]}}]}, "without_a_value": [{"methods": ["AM05 in VASP"], "why": "It ran, and gave no value of this that we count. Its report says: Elemental O couldn't be calculated in AM05, so there is no formation energy."}, {"methods": ["SCAN in VASP"], "why": "Our set-up doesn't run it."}, {"methods": ["OFR2 in VASP"], "why": "Our set-up doesn't run it."}], "notes_on_the_results": {"notes_on_several_methods": [{"methods": ["LAK", "r²SCAN", "r²SCAN+D3", "r²SCAN+D4", "r²SCAN+rVV10", "B3LYP", "HSE06", "HSE06+D3", "HSEsol", "PBE0", "r²SCAN0", "r²SCANh"], "note": "Its relaxed structure has space group Cc."}]}}